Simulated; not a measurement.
{"series": "Guests making the same hops into vacancies of amorphous TaC, in which only the guest changes", "guest": "Ti", "host": "amorphous TaC", "what": "One Ti atom on a site of Ta, hopping into a vacancy of that site's element beside it. A real glass needn't diffuse by vacancies, which can close up, above all when it's warm.", "method": "Plane-wave PAW DFT in our DFT code, in neutral cells at the host's own lattice, with a Gaussian smearing of 0.1 eV and no vibrational terms. r²SCAN relaxed the atoms to about 0.025 eV/Å, and ran climbing-image elastic bands to 0.06, at the one k-point (¼, ¼, ¼) and without the program's default test that a top has only one unstable direction. Its energies are single points with a search for lower electronic states, on a shifted 2×2×2 mesh, with a smooth cutoff centred on 510 eV, and are extrapolated to no smearing. PBEsol and RPBE have the same structures, scaled to the host's volume in that functional, with no relaxation or search of their own, so a very low barrier can come out negative. They start from r²SCAN's state, or for a foreign guest from V to Ni afresh, with a moment on it.", "search": "The learned potential PET-MAD-S 1.6 tried 24 random vacancies, each with up to three of its nearest like atoms. 20 stayed open at both ends of a hop with a barrier, and each took its easiest such hop. r²SCAN ran 12 of them for the host's own atom, and these are among those that it confirmed. So they aren't a fair sample of all its sites, and probably favour that atom over a guest. A guest starts from that atom's band. The potential also relaxed three bowed paths for it, and r²SCAN ran the lowest that went another way, if that was about as low. Other neighbours' hops, and the vacancy's way back round the guest, weren't tried.", "definitions": "The substitution energy is that of exchanging a host atom for the guest, with both elements as reservoirs. It and the binding count from any lower state to which the host relaxed once its atom was put back (host_settled_by_eV). A vacancy's formation energy is against its own element too. The binding is positive where the guest makes the vacancy cheaper to form. The barrier is the path's top over its start. The activation over the host's own atom is the guest's barrier, less that atom's on the same hop and less the binding. An element's reference is its crystal, relaxed in each functional: hexagonal close-packed Ti; body-centred cubic Ta. A rate is (kT/h) exp(−barrier/kT), with that prefactor assumed, for a guest that is already at the start. It ignores the hop back, and so is no rate of diffusion. Neighbours lie within 0.45 Å of the sum of the two covalent radii. Charges and volumes are Bader's, and are null where the program warned of unstable basins at or beside the guest, and for Be, whose charges proved erratic. Moments are Hirshfeld's, and in a host that is otherwise no magnet a small one on the cell alone may be an artefact. atoms_near lists those within 3.6 Å of the guest, by their x, y and z from it in Å. band is at the one k-point, and gives each image's distance of the guest from its start in Å, and its energy in eV. Of the other bands, an unfinished one was usually stopped as too high, so its top is no saddle, and one to no well ends under 0.05 eV below its top. band's_warnings are the program's own codes. estimated_change_at_a_relaxed_volume_eV comes from the pressures and the bulk modulus, and isn't included in any value.", "lab_check": "This sort of host hasn't been checked. In metallic glasses, changes between guests in the main method's mean activation over the host's own atom missed those in measured activation energies of diffusion by 105% of their size.", "known_errors": "Sites differ, and one guest's barriers in one host scatter by a median 60% of their mean. A missed path leaves a barrier too high. Twice as many bowed paths from another seed moved 48 barriers by a mean of 0.000 eV (0.0% of their mean size). Going from the one k-point to the mesh moved 1309 barriers of voids and vacancies by a mean of 0.05 eV (5% of their mean size), and a 3×3×3 mesh then moved 16 voids' barriers by a mean of 0.02 eV (1% of their mean size). VASP's r²SCAN, on the same structures, differed from 23 barriers by a mean of 0.005 eV (0.5% of their mean size). The test of a top's order left 13 voids' barriers unchanged, 12 of them in metallic glasses. Three more, in trial cells of nitrides, gave no comparison, as the repeat found a lower start. No larger cell was tried.", "the_host": {"cells": "3 periodic cells with no surface, chosen from four or five for a low energy and no strong Bragg peak, though so small a cell can be partly ordered or demixed. Learned potentials quenched them from the melt (NEP89, under 1 GPa, at about 800 K/ps; PET-MAD-S 1.6 at about 400 K/ps). The learned PET-MAD-S 1.6 annealed each briefly and kept whichever of 440 or more local disturbances, swaps of unlike atoms among them, lowered it, and r²SCAN relaxed it to about zero stress. Such a glass can still settle further, and a deposited film can be more porous, less pure or crystalline.", "atoms_in_a_cell": {"C": 56, "Ta": 56}, "in_r²SCAN_without_spin": {"density_g_cm3": 13.17, "one_cell's_rough_bulk_modulus_GPa": 240, "states_at_the_Fermi_level_per_eV_and_atom": 0.29, "mean_Bader_charges_e": {"C": -1.66, "Ta": 1.66}}}, "over_the_hops": {"on_Ta_sites": {"substitution_energy_eV": {"count": 4, "mean": {"r²SCAN": -0.55, "PBEsol": -0.45, "RPBE": -0.47}, "r²SCAN's_range": [-0.77, -0.42], "r²SCAN's_standard_error": 0.08, "methods'_agreement_beyond_0.05_eV": {"on_each_member's_sign": {"agree": 4, "disagree": 0}, "on_each_pair's_order": {"agree": 3, "disagree": 0, "too_close_to_tell": 3}}}, "binding_to_the_vacancy_eV": {"count": 4, "mean": {"r²SCAN": -0.06, "PBEsol": -0.09, "RPBE": -0.06}, "r²SCAN's_range": [-0.23, 0.1], "r²SCAN's_standard_error": 0.07, "methods'_agreement_beyond_0.05_eV": {"on_each_member's_sign": {"agree": 3, "disagree": 0, "too_close_to_tell": 1}, "on_each_pair's_order": {"agree": 5, "disagree": 0, "too_close_to_tell": 1}}}, "barrier_eV": {"count": 4, "mean": {"r²SCAN": 0.93, "PBEsol": 0.96, "RPBE": 0.88}, "r²SCAN's_range": [0.31, 1.24], "r²SCAN's_standard_error": 0.21, "methods'_agreement_beyond_0.05_eV": {"on_each_member's_sign": {"agree": 4, "disagree": 0}, "on_each_pair's_order": {"agree": 5, "disagree": 0, "too_close_to_tell": 1}}}, "activation_over_the_host's_own_atom_eV": {"count": 4, "mean": {"r²SCAN": -0.43, "PBEsol": -0.44, "RPBE": -0.44}, "r²SCAN's_range": [-0.72, -0.05], "r²SCAN's_standard_error": 0.15, "methods'_agreement_beyond_0.05_eV": {"on_each_member's_sign": {"agree": 3, "disagree": 0, "too_close_to_tell": 1}, "on_each_pair's_order": {"agree": 6, "disagree": 0}}}}}, "hops": [{"hop": 1, "cell": 1, "between_sites_of": "Ta", "barrier_eV": {"r²SCAN": 0.31, "PBEsol": 0.41, "RPBE": 0.34}, "end_over_start_eV": {"r²SCAN": -0.38, "PBEsol": -0.28, "RPBE": -0.3}, "substitution_energy_eV": {"r²SCAN": -0.51, "PBEsol": -0.4, "RPBE": -0.44}, "binding_to_the_vacancy_eV": {"r²SCAN": -0.04, "PBEsol": -0.05, "RPBE": -0.06}, "activation_over_the_host's_own_atom_eV": {"r²SCAN": -0.59, "PBEsol": -0.59, "RPBE": -0.59}, "barrier_of_the_host's_own_atom_eV": {"r²SCAN": 0.95, "PBEsol": 1.05, "RPBE": 0.99}, "log10_of_the_hop's_rate_per_s": {"100 °C": {"r²SCAN": 8.7, "PBEsol": 7.4, "RPBE": 8.3, "spread": 1.3}, "400 °C": {"r²SCAN": 10.8, "PBEsol": 10.1, "RPBE": 10.6, "spread": 0.7}}, "in_r²SCAN": {"with_no_vacancy": {"distance_from_the_site_Å": 0.0, "neighbours": {"C": {"count": 5, "shortest_Å": 2.14, "mean_Å": 2.36}, "Ta": {"count": 10, "shortest_Å": 2.86, "mean_Å": 3.13}}, "charge_e": 1.49, "volume_Å³": 10.2, "moment_μB": 0.0}, "at_the_start": {"neighbours": {"C": {"count": 4, "shortest_Å": 1.94, "mean_Å": 2.21}, "Ta": {"count": 11, "shortest_Å": 3.08, "mean_Å": 3.36}}, "charge_e": 1.62, "volume_Å³": 10.5, "moment_μB": 0.0}, "at_the_top": {"neighbours": {"C": {"count": 4, "shortest_Å": 1.96, "mean_Å": 2.21}, "Ta": {"count": 10, "shortest_Å": 3.13, "mean_Å": 3.4}}, "charge_e": 1.68, "volume_Å³": 10.7, "moment_μB": 0.0, "atoms_near": "C -0.71 -0.18 1.82; C -0.88 -1.45 -1.11; C 1.38 1.65 -0.69; C -1.79 1.24 -1.42; Ta 0.82 2.84 1.03; C 2.12 -1.26 2.00; Ta -0.33 2.70 -1.64; Ta -1.06 -0.11 -3.03; Ta 0.55 -2.48 -2.00; Ta 1.96 0.65 -2.54; C -2.84 0.39 -1.73; Ta -0.64 1.50 3.03; C -1.38 2.83 1.52; Ta 0.36 -1.38 3.20; Ta -1.73 -3.15 -0.10"}, "moving_most_across_the_top": "the guest", "at_the_end": {"neighbours": {"C": {"count": 5, "shortest_Å": 2.04, "mean_Å": 2.13}, "Ta": {"count": 8, "shortest_Å": 2.88, "mean_Å": 3.27}}, "charge_e": 1.75, "volume_Å³": 9.3, "moment_μB": 0.0}, "jump_Å": 2.37, "neighbours_left_behind": 10, "other_atoms_that_moved_over_1_Å": [], "band": [[0.0, 0.0], [0.3, 0.17], [0.8, 0.39], [1.2, 0.3], [1.6, 0.36], [2.1, -0.09], [2.4, -0.36]], "moved_with_spin": false, "rise_in_the_cell's_pressure_from_start_to_top_GPa": 0.43, "estimated_change_at_a_relaxed_volume_eV": {"barrier": 0.01}}}, {"hop": 2, "cell": 2, "between_sites_of": "Ta", "barrier_eV": {"r²SCAN": 1.2, "PBEsol": 1.19, "RPBE": 1.12}, "substitution_energy_eV": {"r²SCAN": -0.77, "PBEsol": -0.67, "RPBE": -0.66}, "binding_to_the_vacancy_eV": {"r²SCAN": -0.23, "PBEsol": -0.25, "RPBE": -0.22}, "activation_over_the_host's_own_atom_eV": {"r²SCAN": -0.05, "PBEsol": -0.04, "RPBE": -0.08}, "barrier_of_the_host's_own_atom_eV": {"r²SCAN": 1.48, "PBEsol": 1.48, "RPBE": 1.42}, "vacancy's_formation_energy_with_no_guest_eV": {"r²SCAN": 2.58, "PBEsol": 2.63, "RPBE": 2.32}, "log10_of_the_hop's_rate_per_s": {"100 °C": {"r²SCAN": -3.3, "PBEsol": -3.1, "RPBE": -2.3, "spread": 1.0}, "400 °C": {"r²SCAN": 4.2, "PBEsol": 4.3, "RPBE": 4.7, "spread": 0.5}}, "in_r²SCAN": {"with_no_vacancy": {"distance_from_the_site_Å": 0.0, "neighbours": {"C": {"count": 5, "shortest_Å": 2.18, "mean_Å": 2.24}, "Ta": {"count": 10, "shortest_Å": 2.75, "mean_Å": 3.11}}, "charge_e": 1.56, "volume_Å³": 9.1, "moment_μB": 0.0}, "at_the_start": {"neighbours": {"C": {"count": 5, "shortest_Å": 2.14, "mean_Å": 2.25}, "Ta": {"count": 9, "shortest_Å": 2.91}}, "charge_e": 1.63, "volume_Å³": 9.4, "moment_μB": 0.0}, "at_the_top": {"neighbours": {"C": {"count": 5, "shortest_Å": 2.07, "mean_Å": 2.32}, "Ta": {"count": 9, "shortest_Å": 2.69, "mean_Å": 3.23}}, "charge_e": 1.66, "volume_Å³": 9.8, "moment_μB": 0.0}, "moving_most_across_the_top": "the guest", "jump_Å": 2.36, "neighbours_left_behind": 8, "other_atoms_that_moved_over_1_Å": [], "band": [[0.0, 0.0], [0.3, 0.5], [1.0, 1.22], [1.4, 1.03], [1.9, 0.47], [2.3, 0.13], [2.3, 0.15], [2.3, 0.49], [2.4, 0.37]], "band's_warnings": ["neb_end_point"], "moved_with_spin": false, "rise_in_the_cell's_pressure_from_start_to_top_GPa": 0.43, "estimated_change_at_a_relaxed_volume_eV": {"barrier": 0.03}}}, {"hop": 3, "cell": 2, "between_sites_of": "Ta", "barrier_eV": {"r²SCAN": 1.24, "PBEsol": 1.15, "RPBE": 1.12}, "end_over_start_eV": {"PBEsol": -0.34, "RPBE": -0.46}, "substitution_energy_eV": {"r²SCAN": -0.42, "PBEsol": -0.35, "RPBE": -0.35}, "binding_to_the_vacancy_eV": {"r²SCAN": 0.1, "PBEsol": 0.06, "RPBE": 0.1}, "activation_over_the_host's_own_atom_eV": {"r²SCAN": -0.35, "PBEsol": -0.38, "RPBE": -0.38}, "barrier_of_the_host's_own_atom_eV": {"r²SCAN": 1.49, "PBEsol": 1.47, "RPBE": 1.4}, "vacancy's_formation_energy_with_no_guest_eV": {"PBEsol": 3.8, "RPBE": 3.34}, "log10_of_the_hop's_rate_per_s": {"100 °C": {"r²SCAN": -3.8, "PBEsol": -2.6, "RPBE": -2.3, "spread": 1.5}, "400 °C": {"r²SCAN": 3.9, "PBEsol": 4.6, "RPBE": 4.7, "spread": 0.8}}, "in_r²SCAN": {"with_no_vacancy": {"distance_from_the_site_Å": 0.0, "neighbours": {"C": {"count": 5, "shortest_Å": 2.11, "mean_Å": 2.21}, "Ta": {"count": 9, "shortest_Å": 2.83, "mean_Å": 3.13}}, "charge_e": 1.63, "volume_Å³": 9.3, "moment_μB": 0.0}, "at_the_start": {"neighbours": {"C": {"count": 5, "shortest_Å": 2.08, "mean_Å": 2.22}, "Ta": {"count": 8, "shortest_Å": 2.86, "mean_Å": 3.17}}, "charge_e": 1.71, "volume_Å³": 9.7, "moment_μB": 0.0, "atoms_near": "C -1.16 -1.03 1.38; C 1.58 -1.32 0.38; C -0.41 1.44 -1.69; C -0.58 -1.63 -1.46; C -1.26 1.69 1.18; Ta -1.94 -0.10 -2.10; Ta -2.91 0.42 0.57; C 1.49 1.43 2.27; Ta -0.76 0.56 2.97; Ta 1.02 -2.87 -0.78; Ta -1.78 -2.65 0.11; Ta 0.75 -2.32 2.20; Ta 1.14 2.82 -1.40; C -2.40 -0.98 2.15; Ta -1.84 2.86 -0.63"}, "at_the_top": {"neighbours": {"C": {"count": 5, "shortest_Å": 2.08, "mean_Å": 2.36}, "Ta": {"count": 8, "shortest_Å": 2.86, "mean_Å": 3.37}}, "charge_e": 1.69, "volume_Å³": 10.6, "moment_μB": 0.0, "atoms_near": "C 0.70 -1.95 0.20; C 0.96 0.87 1.97; C -1.29 0.82 -1.83; C 1.76 1.00 -1.39; C -2.00 1.04 1.10; Ta 0.12 2.33 -1.65; Ta -1.06 -0.13 2.68; C 1.29 -0.24 2.81; Ta -0.59 2.74 1.71; C -2.32 -1.91 1.62; C -1.61 -2.49 -1.69; Ta -2.73 -0.76 -2.04; Ta -2.72 2.17 -0.71; Ta -0.18 -2.95 2.01"}, "moving_most_across_the_top": "the guest", "at_the_end": {"neighbours": {"C": {"count": 5, "shortest_Å": 1.96, "mean_Å": 2.09}, "Ta": {"count": 8, "shortest_Å": 2.89, "mean_Å": 3.27}}, "charge_e": 1.71, "volume_Å³": 9.0, "moment_μB": 0.0}, "jump_Å": 2.68, "neighbours_left_behind": 9, "other_atoms_that_moved_over_1_Å": [], "band": [[0.0, 0.0], [0.0, 0.54], [0.2, 0.67], [0.7, 1.11], [0.5, 1.0], [0.2, 0.65], [1.1, 1.23], [1.7, 1.01], [2.5, -0.48], [2.7, -0.49], [2.7, -0.61]], "band's_warnings": ["neb_end_point"], "moved_with_spin": false, "rise_in_the_cell's_pressure_from_start_to_top_GPa": 0.12, "estimated_change_at_a_relaxed_volume_eV": {"barrier": 0.0}}}, {"hop": 4, "cell": 3, "between_sites_of": "Ta", "barrier_eV": {"r²SCAN": 0.96, "PBEsol": 1.09, "RPBE": 0.92}, "end_over_start_eV": {"r²SCAN": -0.56, "PBEsol": -0.6, "RPBE": -0.52}, "substitution_energy_eV": {"r²SCAN": -0.49, "PBEsol": -0.38, "RPBE": -0.42}, "binding_to_the_vacancy_eV": {"r²SCAN": -0.08, "PBEsol": -0.1, "RPBE": -0.08}, "activation_over_the_host's_own_atom_eV": {"r²SCAN": -0.72, "PBEsol": -0.76, "RPBE": -0.72}, "barrier_of_the_host's_own_atom_eV": {"r²SCAN": 1.77, "PBEsol": 1.96, "RPBE": 1.72}, "vacancy's_formation_energy_with_no_guest_eV": {"r²SCAN": 3.44, "PBEsol": 4.07, "RPBE": 3.24}, "log10_of_the_hop's_rate_per_s": {"100 °C": {"r²SCAN": -0.1, "PBEsol": -1.8, "RPBE": 0.5, "spread": 2.3}, "400 °C": {"r²SCAN": 5.9, "PBEsol": 5.0, "RPBE": 6.3, "spread": 1.3}}, "in_r²SCAN": {"with_no_vacancy": {"distance_from_the_site_Å": 0.0, "neighbours": {"C": {"count": 4, "shortest_Å": 2.16, "mean_Å": 2.26}, "Ta": {"count": 13, "shortest_Å": 2.98, "mean_Å": 3.29}}, "charge_e": 1.45, "volume_Å³": 10.9, "moment_μB": 0.0}, "at_the_start": {"neighbours": {"C": {"count": 4, "shortest_Å": 2.03, "mean_Å": 2.29}, "Ta": {"count": 12, "shortest_Å": 3.08, "mean_Å": 3.32}}, "charge_e": 1.49, "volume_Å³": 11.2, "moment_μB": 0.0}, "at_the_top": {"neighbours": {"C": {"count": 3, "shortest_Å": 1.99, "mean_Å": 2.26}, "Ta": {"count": 8, "shortest_Å": 2.84, "mean_Å": 3.25}}, "charge_e": 1.45, "volume_Å³": 12.4, "moment_μB": 0.0, "atoms_near": "C -1.65 0.72 0.85; C 0.64 -0.52 -1.98; C 0.44 -2.58 0.34; Ta 1.50 -1.43 1.94; Ta -1.30 -0.24 2.67; Ta 1.84 -2.09 -1.10; Ta -0.74 0.73 -2.93; C 2.22 2.24 1.14; Ta -2.50 2.15 -0.62; C 1.40 2.44 -1.92; Ta 2.38 0.66 -2.38; C -2.70 0.45 -2.12"}, "moving_most_across_the_top": "the guest", "at_the_end": {"neighbours": {"C": {"count": 6, "shortest_Å": 2.11, "mean_Å": 2.4}, "Ta": {"count": 12, "shortest_Å": 3.04, "mean_Å": 3.35}}, "charge_e": 1.7, "volume_Å³": 10.0, "moment_μB": 0.0}, "jump_Å": 2.75, "neighbours_left_behind": 9, "other_atoms_that_moved_over_1_Å": [], "band": [[0.0, 0.0], [0.1, -0.01], [0.4, 0.39], [1.1], [1.8, 0.65], [2.2, 0.05], [2.7, -0.5], [2.8, -0.61]], "moved_with_spin": false, "rise_in_the_cell's_pressure_from_start_to_top_GPa": 0.8, "estimated_change_at_a_relaxed_volume_eV": {"barrier": -0.03}}}], "run_times": ["r²SCAN relaxations and elastic bands in our DFT code, for a hop into a vacancy, 4 runs (111 atoms): 25 to 54 s each on one H200.", "searches for lower electronic states, and single points in r²SCAN, PBEsol and RPBE, in our DFT code, 6 runs (111 to 112 atoms): 33 to 118 s each on one H200.", "a search for paths on the learned potential PET-MAD-S 1.6, 4 runs (111 atoms): 410 to 1,114 s each on 4 vCPUs (AMD EPYC).", "r²SCAN relaxations and elastic bands in our DFT code, for a hop into a vacancy, 4 runs (111 atoms): 415 to 1,703 s each on 16 vCPUs (AMD EPYC, Intel Xeon).", "searches for lower electronic states, and single points in r²SCAN, PBEsol and RPBE, in our DFT code, 8 runs (111 to 112 atoms): 1,574 to 6,329 s each on 16 vCPUs (AMD EPYC, AMD EPYC 9755, Intel Xeon, Intel Xeon 6975P-C).", "r²SCAN relaxations in our DFT code, of a guest on the host's site, 4 runs (112 atoms): 160 to 298 s each on 8 vCPUs (AMD EPYC).", "r²SCAN relaxation of an element's crystal in our DFT code, 2 runs (1 to 2 atoms): 11 to 12 s each on 8 vCPUs (AMD EPYC).", "PBEsol relaxation of an element's crystal in our DFT code, 2 runs (1 to 2 atoms): 8 s each on 8 vCPUs (AMD EPYC).", "RPBE relaxation of an element's crystal in our DFT code, 2 runs (1 to 2 atoms): 8 to 9 s each on 8 vCPUs (AMD EPYC).", "searches for lower electronic states, and single points in r²SCAN, PBEsol and RPBE, in our DFT code (112 atoms): 33 s on one H100."]}